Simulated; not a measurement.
{"formula": "Sc4NiBi2", "space_group": "I4/mcm", "property": "optical response and colour of a metal", "method": {"name": "r²SCAN", "program": "dft", "known_error": "In our tests on 21 metals, its reflectance near 633 nm missed the measured one by 4 percentage points in the median, but by 19 to 28 in copper, TiN and AuAl₂, and in an earlier test by 38 in VN."}, "notes": ["The spectrum is that of independent particles, without local fields or spin–orbit coupling. The free electrons' damping isn't calculated, but taken as 0.1 eV. The transitions between bands are smeared by 0.1 eV, and their lifetimes, which would smooth peaks and dips, are left out.", "A reflectance is a flat surface's at normal incidence, and the colour is that of its mirror reflection in daylight. They and ε are means over polarisations. The film is free-standing and has that mean ε, and the sunlight is AM1.5G. The sphere is far smaller than the wavelength, and a value for a range is a mean over photon energy. The dip is the lowest clear local minimum from 390 to 750 nm, and its place is only rough."], "caution": "Some of these results are doubtful; see the notes after them.", "structure": {"cell": {"a": 11.048, "c": 5.412}, "sites": [["Sc", "16k", 0.0795, 0.1954, 0], ["Ni", "4a", 0, 0, 0.25], ["Bi", "8h", 0.1435, 0.6435, 0]], "relaxed_in": "r²SCAN", "starting_structure": "a calculated one, made by putting other elements into a structure from the Materials Project or the Crystallography Open Database and relaxing it with the learned potential PET-OMat"}, "values": {"unscreened_plasma_energy_of_free_electrons_eV": null, "polarisation_of_plasmon_and_onset": "none, as they are those of the mean ε", "lowest_plasmon_eV": null, "interband_onset_eV": null, "reflectance_percent": {"450 nm": 43, "550 nm": 43, "633 nm": 44, "650 nm": 45}, "permittivity_at_633_nm": {"ε1": 3.6, "ε2": 14}, "dip_in_reflectance": {"wavelength_nm": 480, "reflectance_percent": 40}, "interband_ε2": {"0.5 eV": 16, "0.75 eV": 28, "1 eV": 33, "1.25 eV": 30, "1.5 eV": 24, "2 eV": 13, "3 eV": 15, "5 eV": 8.2}, "colour_CIELAB": {"L*": 71, "a*": 2, "b*": -1, "C*": 2}, "sunlight_absorbed_by_an_opaque_piece_percent": 50, "daylight_through_a_10_nm_film_percent": 32, "width_of_hyperbolic_range_eV": 0.0, "absorption_of_a_small_sphere_in_water_um2_per_um3": {"400 to 700 nm": 13, "700 to 1350 nm": 4.9}, "mean_interband_ε2_from_800_to_2500_nm": 28}, "ground_state": {"method": "r²SCAN", "program": "dft", "energy_above_hull_meV_per_atom": 18, "magnetic_order": "none"}, "notes_on_the_results": {"notes": ["In this method it is a semimetal, whose few free carriers depend on how the Fermi level is smeared. Their plasma energy comes out about 0.7 eV (0.5 across c and 0.9 along c), which is too rough to count as a value, and the plasmon gets none either.", "Up to 8 eV, the mean ε₂ of the transitions between bands has local peaks of 34 at 1.0 eV and 16 at 2.9 eV. It is already over 1 at 0.3 eV, the lowest energy that is looked at, so no onset is given.", "The absorption of a small sphere of it in water has no strong, clear peak between 0.5 and 5 eV, but rises to 65 μm² per μm³ by 5 eV. The sphere's plasmon needs ε₁ near −3.5 and a small ε₂.", "From 3.30 eV to 4.00 eV, ε₁ is negative for one polarisation and positive for another. But to count as hyperbolic it has to be larger in size than ε₂ in both, and no such range is 0.05 eV wide. Within that stretch it comes nearest at 3.83 eV, where ε is 2.2 + 14i across c and −2.2 + 14i along c.", "The remaining notes are on the crystal's structure and ground state.", "The ground state's bands, in r²SCAN, touch or overlap only slightly, and that functional can close a real gap."]}, "run_times": {"this_property": ["r²SCAN single point with independent-particle optics (14 atoms, 180 k-points, 90-point k-mesh for the optics, 236 bands, k·p interpolation between the k-points): 2.5 min on 4 vCPUs (AMD EPYC)."]}}